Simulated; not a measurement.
{"formula": "Ag2CO3", "space_group": "P2_1/m", "property": "Seebeck coefficient against doping and temperature", "of": {"carriers": "holes"}, "method": {"name": "Boltzmann equation at a constant relaxation time, on HSE06's bands with spin–orbit coupling, as our own script fitted them to its levels and r²SCAN's", "program": "The DFT code and BoltzTraP2 26.3.1", "known_error": "In our tests on 16 doped crystals with gaps under 1 eV in r²SCAN, it missed 66 measured coefficients by 20 μV/K in the median, and nine in ten by under 70. Our checks add no k-points between the lines that a note describes, so a value can occasionally be off by several times what they show, above all where many bands cross near an edge, as in a supercell."}, "notes": ["Each mass is that of one parabolic band with as many holes and the same conductivity or Seebeck coefficient.", "While one sign of carrier conducts, the coefficient depends on how the relaxation time changes with energy, and not on its length. The second set of values has scattering in proportion to the density of states, which in doped crystals missed measurements by more, nearly always falling short, and sometimes had the wrong sign.", "The highest power factor is sought among the dopings of 10¹⁷ to 10²¹ per cm³ that give the coefficient the carriers' own sign, and leave the Fermi level within 0.5 eV of the gap.", "Doping only moves the Fermi level in the static crystal's bands, which is crude at 10²¹ per cm³. Phonon drag and polarons are left out, and whether the crystal can be so doped or so heated isn't calculated.", "The remaining notes are on the crystal's structure and ground state.", "r²SCAN puts Cu's and Ag's filled d levels too high, so such a compound's gap is typically 0.8 to 1.5 eV too narrow, and can close."], "caution": "Some of these results are doubtful; see the notes after them.", "structure": {"cell": {"a": 3.181, "b": 9.642, "c": 4.904, "beta": 93.62}, "sites": [["Ag", "4f", 0.236, 0.0716, 0.2007], ["C", "2e", 0.797, 0.25, 0.7148], ["O", "2e", 0.9738, 0.25, 0.9603], ["O", "4f", 0.2906, 0.6348, 0.4068]], "relaxed_in": "r²SCAN", "starting_structure": "a measured one from the Crystallography Open Database"}, "values": {"net_doping_per_cm3": [1e+18, 1e+19, 1e+20, 1e+21], "seebeck_coefficient_microvolt_per_K": {"300 K": [622, 425, 235, 79], "600 K": [711, 512, 316, 130], "900 K": [753, 555, 357, 164]}, "seebeck_coefficient_with_scattering_by_density_of_states_microvolt_per_K": {"300 K": [560, 362, 178, 70], "600 K": [669, 471, 278, 115], "900 K": [724, 526, 330, 147]}, "seebeck_coefficient_by_axis_microvolt_per_K": {"best conducting": {"300 K": [621, 424, 234, 78], "600 K": [709, 511, 314, 128], "900 K": [750, 552, 354, 168]}, "second": {"300 K": [null, null, null, 81], "600 K": [713, 515, 318, 132], "900 K": [756, 558, 360, 160]}, "third": {"300 K": [null, null, null, null], "600 K": [null, null, null, null], "900 K": [null, null, null, null]}}, "conductivity_over_relaxation_time_1e18_per_ohm_m_s": {"300 K": [0.025, 0.25, 2.4, 23], "600 K": [0.024, 0.23, 2.3, 23], "900 K": [0.023, 0.23, 2.3, 22]}, "conductivity_over_relaxation_time_by_axis_1e18_per_ohm_m_s": {"best conducting": {"300 K": [0.037, 0.37, 3.7, 35], "600 K": [0.035, 0.35, 3.5, 34], "900 K": [0.034, 0.34, 3.4, 33]}, "second": {"300 K": [null, null, null, 34], "600 K": [0.034, 0.34, 3.4, 33], "900 K": [0.034, 0.34, 3.3, 32]}, "third": {"300 K": [null, null, null, null], "600 K": [null, null, null, null], "900 K": [null, null, null, null]}}, "undoped_seebeck_coefficient_microvolt_per_K": {"900 K": -243}, "undoped_seebeck_coefficient_with_scattering_by_density_of_states_microvolt_per_K": {"900 K": -893}, "undoped_seebeck_coefficient_by_axis_microvolt_per_K": {"best conducting": {"900 K": -342}, "second": {"900 K": 149}, "third": {"900 K": null}}, "undoped_conductivity_over_relaxation_time_1e18_per_ohm_m_s": {"900 K": 8.6e-05}, "undoped_conductivity_over_relaxation_time_by_axis_1e18_per_ohm_m_s": {"best conducting": {"900 K": 0.00014}, "second": {"900 K": 9e-05}, "third": {"900 K": null}}, "undoped_carriers_of_each_sign_per_cm3": {"900 K": 1400000000000000.0}, "fermi_level_below_the_valence_band_top_eV": {"300 K": [-0.12, -0.06, 0.01, 0.12], "600 K": [-0.3, -0.18, -0.05, 0.11], "900 K": [-0.49, -0.31, -0.13, 0.09]}, "conductivity_mass_in_electron_masses": {"300 K": [1.1, 1.1, 1.2, 1.2], "600 K": [1.2, 1.2, 1.2, 1.3], "900 K": [1.2, 1.2, 1.3, 1.3]}, "seebeck_mass_in_electron_masses": {"300 K": [2.7, 2.7, 2.8, 2.8], "600 K": [2.7, 2.7, 2.7, 2.5], "900 K": [2.5, 2.5, 2.5, 2.3]}, "highest_power_factor_over_relaxation_time_1e10_W_per_m_K2_s": {"300 K": 18, "600 K": 40, "900 K": 59}, "doping_at_that_power_factor_per_cm3": {"300 K": 4e+20, "600 K": 7e+20, "900 K": 1e+21}, "seebeck_coefficient_at_that_power_factor_microvolt_per_K": {"300 K": 134, "600 K": 160, "900 K": 167}, "gap_of_these_bands_eV": 1.87}, "ground_state": {"method": "r²SCAN", "program": "dft", "energy_above_hull_meV_per_atom": 0, "magnetic_order": "none"}, "notes_on_the_results": {"notes": ["The bands are r²SCAN's, corrected by a fit to HSE06's own levels at 45 k-points. Near the edges the fit misses a point that is left out of it by about 1 meV, on average.", "The bands have a gap of 1.87 eV, against a gap of 0.81 eV in r²SCAN with spin–orbit coupling.", "Within 0.3 eV of their top, the valence bands have maxima at the zone-boundary point k = (0, 0, 0.5) (one valley). Here k is in the reciprocal axes of the conventional cell. Valleys with a barrier of under 15 meV between them count as one. Where two bands cross, the interpolation can make the crossing look like a valley.", "The sums count the calculated bands' states within 1.2 eV of the band edges, with BoltzTraP2's limit on the Fermi function's argument (fd._FD_XMAX) set to 60. For the second set, our script finds the mean squared velocity at each energy in bins of 0.005 meV, on up to eight randomly shifted k-meshes.", "BoltzTraP2 interpolated the bands from 1,415 k-points that symmetry leaves distinct, and misses further points near the edges by about 1 meV. The crystal's lattice planes lie up to 9.6 Å apart, so each k-point near a band edge was put on a line of 12 across the zone, at right angles to those planes. As a check, the sums were repeated with lines of half as many, and with a Fourier series that is smoother from one line to the next, each time with other random shifts. That changes the given tables of Seebeck coefficients and conductivities by 5% or less, with a coefficient's size taken as at least 86 μV/K and at most 500. Any that it changes by over 5%, or doesn't give, is null, as is an axis's coefficient wherever its conductivity is. So is any mass or power factor that rests on one, or itself changes by over 10%, or whose best doping isn't settled. The values along an axis are null wherever it conducts under 2% as well as the best, since the fit's errors of a few meV can exceed the bands' own dispersion along it.", "The undoped values hang on the gap, and the coefficient above all on the assumption that electrons and holes have the same relaxation time. At 900 K they hold only for a perfect crystal, since a real one's defects can outnumber so few carriers. At 300 and 600 K so few carriers cross the gap that they aren't given.", "The values without an axis are for grains of all orientations side by side. In so low a symmetry the axes are the conductivity's principal ones, which are found anew at each doping and temperature. It can conduct under 5% as well along the third as it does at best, so the coefficient there is of little use."]}, "run_times": {"this_property": ["r²SCAN+SOC single point with band energies, 16 runs (12 atoms, 135 k-points): from 16 s (bands at 14 k-points) to 2.3 min (bands at 116 k-points) on 16 vCPUs, summing to 21 min.", "Gaussian-process model of a hybrid's correction to the bands, 3 runs: 1 s each on 4 vCPUs (AMD EPYC), summing to 3 s.", "HSE06+SOC single point with band energies, 2 runs (12 atoms, 24 k-points, light settings): 3.2 min (bands at 13 k-points) and 4.1 min (bands at 18 k-points) on 16 vCPUs (AMD EPYC).", "BoltzTraP2, band interpolation and Boltzmann transport, 3 runs (12 atoms, 5 bands): from 20 s to 24 s (both of those: 1,415 irreducible k-points) on 4 vCPUs (AMD EPYC), summing to 65 s.", "BoltzTraP2, band interpolation and search for valleys (12 atoms, 5 bands, 494 irreducible k-points): 5 s on 4 vCPUs (AMD EPYC).", "Together these used 7.7 vCPU-hours."]}}